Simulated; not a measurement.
{"formula": "HfRh2Au", "space_group": "P4/mmm", "property": "optical response and colour of a metal", "method": {"name": "r²SCAN", "program": "dft", "known_error": "In our tests on 21 metals, its reflectance near 633 nm missed the measured one by 4 percentage points in the median, but by 19 to 28 in copper, TiN and AuAl₂, and in an earlier test by 38 in VN."}, "notes": ["The spectrum is that of independent particles, without local fields or spin–orbit coupling. The free electrons' damping isn't calculated, but taken as 0.1 eV. The transitions between bands are smeared by 0.1 eV, and their lifetimes, which would smooth peaks and dips, are left out.", "A reflectance is a flat surface's at normal incidence, and the colour is that of its mirror reflection in daylight. They and ε are means over polarisations. The film is free-standing and has that mean ε, and the sunlight is AM1.5G. The sphere is far smaller than the wavelength, and a value for a range is a mean over photon energy.", "r²SCAN puts the filled d bands of Au too high, so any transitions from them begin too low, in a true metal by some tenths of an eV. These are the figures of the magnetic order that is given, and can change much with that order. The plasma energy and colour can be far off if the moments are false.", "The lowest plasmon is taken as the first energy at which ε₁ rises through zero with an ε₂ under 2, or under 5 if that zero is sharp. The strongest peak of energy loss can lie far higher. Over 8 eV ε₁ often grazes zero, so the plasmon can be many eV wide, and another zero could have counted. Its energy hasn't been tested against measurement."], "caution": "The crystal's structure or ground state is in some doubt; see the notes after the results.", "values": {"unscreened_plasma_energy_of_free_electrons_eV": 4.25, "least_unscreened_plasma_energy_over_polarisations_eV": 3.93, "polarisation_of_plasmon_and_onset": "across c", "lowest_plasmon_eV": 13.15, "interband_onset_eV": null, "reflectance_percent": {"450 nm": 60, "550 nm": 56, "633 nm": 52, "650 nm": 51}, "permittivity_at_633_nm": {"ε1": 22, "ε2": 22}, "interband_ε2": {"0.5 eV": 23, "0.75 eV": 27, "1 eV": 19, "1.25 eV": 17, "1.5 eV": 14, "2 eV": 23, "3 eV": 28, "5 eV": 10}, "colour_CIELAB": {"L*": 79, "a*": -2, "b*": -4, "C*": 4}, "sunlight_absorbed_by_an_opaque_piece_percent": 46, "daylight_through_a_10_nm_film_percent": 13, "width_of_hyperbolic_range_eV": 0.0, "absorption_of_a_small_sphere_in_water_um2_per_um3": {"400 to 700 nm": 7.0, "700 to 1350 nm": 4.5}, "mean_interband_ε2_from_800_to_2500_nm": 21}, "structure": {"cell": {"a": 4.076, "c": 3.801}, "sites": [["Hf", "1a", 0, 0, 0], ["Rh", "2e", 0, 0.5, 0.5], ["Au", "1c", 0.5, 0.5, 0]], "relaxed_in": "r²SCAN", "starting_structure": "a calculated one from the Alexandria database"}, "ground_state": {"method": "r²SCAN", "program": "dft", "energy_above_hull_meV_per_atom": 0, "magnetic_order": "ferromagnetic", "kind_of_order_is_decided_in_this_method": false}, "notes_on_the_results": {"notes": ["The free electrons' plasma energy is 4.25 eV (4.4 across c and 3.9 along c). The plasmon is given for light polarised across c, where the crystal conducts best. That polarisation's ε₁ first rises through zero at 1.06 eV, but with an ε₂ of 21 that is too damped to count as a plasmon. The lowest zero that is sharp, or has little loss, is the plasmon at 13.15 eV.", "Up to 8 eV, the mean ε₂ of the transitions between bands has a local peak of 33 at 2.6 eV. For light polarised across c, the ε₂ of the transitions between bands is already over 1 at 0.3 eV, the lowest energy that is looked at, so no onset is given. A clear window, in which it stays under 1 just above the plasmon, is looked for only where the plasmon lies under 5 eV.", "Between 0.5 and 5 eV, a small sphere of it in water absorbs with its most prominent peak at 1.36 eV, where its cross-section for each volume is 5.3 μm² per μm³ and ε is 6.7 + 16i for the polarisation that absorbs most. By 5 eV that cross-section has risen further, to 49. The sphere's plasmon needs ε₁ near −3.5 and a small ε₂.", "From 2.70 eV to 3.05 eV, ε₁ is negative for one polarisation and positive for another, and that is the widest of several such stretches. But to count as hyperbolic it has to be larger in size than ε₂ in both, and no such range is 0.05 eV wide. Within that stretch it comes nearest at 2.84 eV, where ε is −1.7 + 25i across c and 12 + 37i along c.", "The remaining notes are on the crystal's structure and ground state.", "The magnetic order is undecided, since the lowest states are too close to rank with confidence. DFT often gives a metal weak moments that the real one lacks, so this one's may not be real."]}, "run_times": {"this_property": ["r²SCAN single point with independent-particle optics (4 atoms, 3,072 k-points, 768-point k-mesh for the optics, 75 bands, k·p interpolation between the k-points, spin-polarised): 1.9 min on 4 vCPUs (AMD EPYC)."]}}